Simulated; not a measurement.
{"property": "core-level binding energies and their shifts (XPS)", "surface": "α-cristobalite SiO₂(101) with 4.9 single silanols per nm²", "species": "What this step leaves on the surface.", "step": "Co-reactant's ligand exchange, on α-cristobalite SiO₂(101) with 4.9 single silanols per nm²: first VCl₄ binds at O–H and loses Cl as HCl; and in this step NH₃ replaces the grafted group's Cl with NH₂, releasing HCl", "equation": "O–VCl₃* + NH₃ → O–VCl₂(NH₂)* + HCl", "notation": "A star marks what is bound to the surface. The atoms before a grafted atom count the surface's hydrogens that its ligands have taken, and it may be bonded to more.", "molecules": ["VCl₄, vanadium tetrachloride", "NH₃, ammonia", "HCl, hydrogen chloride"], "structure_from": "r²SCAN+rVV10 in our DFT code relaxed it, after a search with a learned potential. In that functional the step's energy is +0.37 eV, where a negative one is downhill. That doesn't show that the step occurs, and the product may have lower forms.", "series": ["Core levels after a step on α-cristobalite SiO₂(101) with 4.9 single silanols per nm²: first MCl₄ binds at O–H and loses Cl as HCl; and in this step NH₃ replaces the grafted group's Cl with NH₂, releasing HCl, changing the central atom M", "Core levels after a step on α-cristobalite SiO₂(101) with 4.9 single silanols per nm²: first VL₄ binds at O–H and loses L as HL; and in this step NH₃ replaces the grafted group's L with NH₂, releasing HL, changing the ligand L", "Core levels after a step on α-cristobalite SiO₂(101) with 4.9 single silanols per nm²: first a precursor of V binds at O–H and loses Cl as HCl; and in this step NH₃ replaces the grafted group's Cl with NH₂, releasing HCl, changing the rest of the precursor", "Core levels after a step on α-cristobalite SiO₂(101) with 4.9 single silanols per nm²: first VCl₄ binds at O–H and loses Cl as HCl; and in this step HY replaces the grafted group's Cl with Y, releasing HCl, changing the molecule HY"], "slab": "The slab was cut from the bulk crystal, with two sheets of tetrahedra. Its lowest layers are held at the bulk's places, and their cut bonds are capped with H. Its top was annealed with the learned potential PET-MAD-S 1.6, and r²SCAN+rVV10 then chose among several forms. Here its cell has 64 O, 32 Si, 17 H, V, 2 Cl and N in all, on 1.63 nm², which makes 0.61 of the added species per nm².", "definition": "A binding energy is the energy that takes one electron out of that atom's core shell, with the other electrons relaxed and the nuclei held, as in the main line of an X-ray photoelectron spectrum (XPS). It counts from the clean face's vacuum level, with the substrate's own lines held where they are on the clean face, as spectra are aligned in practice. A measured spectrum counts from the sample's Fermi level, and so lies several eV lower, so it's the distances between the lines here, the substrate's included, that compare with one. A shift is this line less the other, so that a positive one is a higher binding energy. Its initial-state part is the change in the depth of the shell's Kohn–Sham level without a hole, and its final-state part is the rest, which is negative where the hole is better screened. Satellites, multiplets and vibrations are left out.", "method": "Plane-wave PAW DFT in VASP 6.6.1, in r²SCAN, HSE06 and PBEsol, all on that one structure, with a cutoff of 450 eV, real-space projectors, Gaussian smearing of 0.05 eV, the Γ point, and the Coulomb kernel cut off across the vacuum. The PAW files are O, Si_GW, H, V_sv, Cl_GW and N_GW. Each energy is the difference of two self-consistent total energies, with and without the hole (ΔSCF). The hole is spherical and has no spin, and the rest of the core is frozen. The runs are spin-polarised, with the total moment held at 1 μB. The electron leaves the slab. Our own classical correction turns the thin slab, with a hole in every cell, into a thick solid with one hole. It treats the hole as a charge in a layered dielectric (after Komsa and Pasquarello, Phys. Rev. Lett. 110, 095505, 2013), whose permittivity is the slab's own answer to a field in r²SCAN. With a hole the bands' fillings are held, with few or no empty bands, so VASP's warnings of too few bands and of their order are expected. The energy is minimised until a step gains under 3 meV, or for at most 21 steps (twice, if those still gain over 30), in PBEsol from the ground state's orbitals, and then in each other functional from the last one's. That aims at the state which grows out of the ground state, though where the hole pulls an empty level down, electrons can drift into it. Charges are Bader's, from critic2, and count the hole's own. They're only a rough guide to a shift, since a hole makes its atom's basin swell, and the border between two atoms of one element moves easily. So a species' gain of Bader electrons overstates what the hole draws from the slab, most of all where its atom is bonded to the surface. A bond here is a distance within about 0.4 Å of the sum of two covalent radii.", "scale": "The calculation gives only differences, so each functional is made to match one measured line of each element, which no shift depends on: V 2p3/2 at 512.1 eV from the Fermi level in vanadium (as given by the X-Ray Data Booklet), with HSE06 made to match r²SCAN on VOCl3 gas instead; Cl 2p3/2 at 207.39 eV in HCl gas (as given by Beach, 1985); N 1s at 405.52 eV in NH3 gas (as given by Jana and Herbert, 2023); O 1s at 539.9 eV in H2O gas (as given by Ozaki et al., 2016); Si 2p3/2 at 107.1 eV in SiH4 gas (our estimate from the 107.3 eV that Ozaki et al., 2016 give for Si 2p, which we take for the doublet's centre). ", "known_errors": "Our lab check was on OH, water and small molecules on oxides, half of them on TiO₂. r²SCAN missed 14 measured shifts between two lines of one element in one sample by 0.30 eV on average, or 11% of their mean size (HSE06 by 0.31 eV and PBEsol by 0.29 eV), and by 1.1 at most, and had the right sign in 14 of the 14 of 0.2 eV or more. It missed 4 distances between lines of unlike elements by 0.34 eV on average, or 0.16% (HSE06 by 0.26 eV and PBEsol by 0.53 eV), and by 0.5 at most. That met our own marks. It had no case like this one, with such a species on this sort of substrate, so these values' errors may be larger. A transition metal's own line in a compound is less sure: r²SCAN missed 6 measured shifts of Ti, Cr, Fe and Co between gases by 0.45 eV on average, or 18% (HSE06 by 0.30 eV). The scale of V is set in a metallic crystal, and carries over to other materials less well. On such scales r²SCAN's binding energies of gases were off from measurements by -0.1 to +0.1 eV for Sn, -1.2 to -0.3 eV for Ti, -1.1 to -0.3 eV for Cr, +0.3 to +0.4 eV for Fe and +0.2 to +0.9 eV for Co (at most 0.3%), and no other element was tested. A distance between such a line and another element's has that error too, and shifts between like compounds should be surer. On the molecules by which we chose the PAW files, r²SCAN's shifts differed on average from those of all-electron PySCF, whose whole core relaxes, by 0.21 eV for V (5%; 2 molecules; 0.01 eV in the final-state part alone), 0.09 eV for Cl (3%; 7 molecules; 0.03 eV in the final-state part alone), 0.04 eV for N (1%; 8 molecules; 0.02 eV in the final-state part alone), 0.03 eV for O (2%; 8 molecules; 0.05 eV in the final-state part alone) and 0.18 eV for Si (7%; 6 molecules; 0.11 eV in the final-state part alone). In tests on a few insulators and semiconductors, a line moved by 0.03 eV on average and 0.16 at most with the holes twice as far apart, at the same coverage (21 holes, in PBEsol); by 0.03 eV on average and 0.10 at most with a thicker slab (9 holes, in PBEsol); by 0.01 eV on average and 0.08 at most with a finer k-mesh (15 holes, in PBEsol); by 0.03 eV on average and 0.13 at most with a cutoff of 600 eV and exact projectors (9 holes, in r²SCAN). Between our thin slabs of one compound, the distance of the substrate's own lines from each other varies by up to about 0.4 eV (0.7 in SrTiO₃). No shift of a surface species from a free molecule was checked against measurements, and such a one also has the error of the face's vacuum level. The lines are for this coverage, and include the field of the species in the other cells. In three PBEsol tests outside metals, a quarter of the coverage moved a line by 0.14 to 0.37 eV, or 14 to 27% of the species' change to the vacuum level. A line also depends on its structure: bonds 0.02 Å shorter moved one molecule's Hf 4f by 0.22 eV.", "substrate": {"about": "Its own lines are of a hole on one atom near the clean slab's middle, which is only 4 Å under its outermost atoms, moved by their initial-state shifts to the mean of that element's atoms there.", "binding_energy_eV": {"Si 2p3/2": {"r²SCAN": 108.64, "HSE06": 108.69, "PBEsol": 108.4}, "O 1s": {"r²SCAN": 537.97, "HSE06": 537.95, "PBEsol": 537.94}}, "electronic_permittivity_in_the_slab's_middle_in_r²SCAN": 2.2, "change_of_the_vacuum_level_from_the_clean_face's_in_r²SCAN_eV": -0.02}, "lines": [{"line": "V 2p3/2", "atom": "V1", "which_is": "V in Cl2H2NV, bonded to N and 2 Cl, and to O of the surface", "atoms_like_it_with_itself": 1, "bond_lengths_ang": {"N": [1.79], "Cl": [2.16, 2.22], "surface O": [1.76]}, "height_over_the_clean_face's_outermost_heavy_atom_ang": 1.3, "rerun": "So r²SCAN and HSE06 were run again from r²SCAN's own ground state, which stops sooner, with less of that transfer, and those are the values here. Where a transfer is real, the first value may be the better one. PBEsol's correction for the images takes the new dipole too. At first r²SCAN gave 522.02 eV.", "doubt": "Its energy was slow to settle, probably as electrons drifted into a level that the hole pulls down. So every functional's value may include some or all of that transfer, and a measured line may be split, or lie higher. The atom has a moment, so its measured line is split by the hole's spin, and this is only about the mean of those parts.", "binding_energy_eV": {"r²SCAN": 522.14, "HSE06": 521.87, "PBEsol": 521.72}, "shifts": [{"from": "free VOCl3's V bonded to O and 3 Cl", "eV": {"r²SCAN": -2.29, "HSE06": -2.56, "PBEsol": -2.2}, "initial-state_part_in_r²SCAN_eV": -1.54, "final-state_part_in_r²SCAN_eV": -0.75}], "in_r²SCAN": {"bader_charge_without_and_with_the_hole_e": [1.92, 1.68], "species'_gain_of_bader_electrons_with_the_hole": 0.37, "moment_without_and_with_the_hole_muB": [1.02, 1.43], "correction_for_the_hole's_images_already_included_eV": 2.18}}, {"line": "Cl 2p3/2", "atom": "Cl2", "which_is": "Cl in Cl2H2NV, bonded to V", "atoms_like_it_with_itself": 2, "bond_lengths_ang": {"V": [2.16]}, "height_over_the_clean_face's_outermost_heavy_atom_ang": 2.5, "binding_energy_eV": {"r²SCAN": 204.89, "HSE06": 204.95, "PBEsol": 204.89}, "shifts": [{"from": "free HCl's Cl bonded to H", "eV": {"r²SCAN": -2.5, "HSE06": -2.44, "PBEsol": -2.5}, "initial-state_part_in_r²SCAN_eV": -0.24, "final-state_part_in_r²SCAN_eV": -2.26}], "in_r²SCAN": {"bader_charge_without_and_with_the_hole_e": [-0.51, 0.12], "species'_gain_of_bader_electrons_with_the_hole": 0.18, "range_of_the_like_atoms'_initial-state_shifts_from_this_one_eV": [0.0, 0.2], "correction_for_the_hole's_images_already_included_eV": 2.26}}, {"line": "N 1s", "atom": "N3", "which_is": "N in Cl2H2NV, bonded to 2 H and V", "atoms_like_it_with_itself": 1, "bond_lengths_ang": {"H": [1.01, 1.02], "V": [1.79]}, "hydrogen_bonds": ["donated to O, 2.20 Å from the H"], "height_over_the_clean_face's_outermost_heavy_atom_ang": 1.5, "binding_energy_eV": {"r²SCAN": 404.07, "HSE06": 404.16, "PBEsol": 404.08}, "shifts": [{"from": "free NH3's N bonded to 3 H", "eV": {"r²SCAN": -1.45, "HSE06": -1.36, "PBEsol": -1.44}, "initial-state_part_in_r²SCAN_eV": 1.35, "final-state_part_in_r²SCAN_eV": -2.8}], "in_r²SCAN": {"bader_charge_without_and_with_the_hole_e": [-1.23, -1.2], "species'_gain_of_bader_electrons_with_the_hole": 0.2, "correction_for_the_hole's_images_already_included_eV": 2.2}}, {"line": "O 1s", "atom": "O4", "which_is": "surface O bonded to Si, and to V of the species", "atoms_like_it_with_itself": 1, "bond_lengths_ang": {"Si": [1.63], "species V": [1.76]}, "height_over_the_clean_face's_outermost_heavy_atom_ang": -0.3, "binding_energy_eV": {"r²SCAN": 537.34, "HSE06": 537.33, "PBEsol": 537.38}, "shifts": [{"from": "the substrate's own line", "eV": {"r²SCAN": -0.63, "HSE06": -0.62, "PBEsol": -0.56}, "initial-state_part_in_r²SCAN_eV": 0.34, "final-state_part_in_r²SCAN_eV": -0.97}], "in_r²SCAN": {"bader_charge_without_and_with_the_hole_e": [-1.33, -0.81], "correction_for_the_hole's_images_already_included_eV": 2.1}}], "agreement_of_the_functionals": {"shifts_whose_sign_they_agree_on": 4, "shifts_whose_sign_they_disagree_on": 0, "their_mean_span": "0.14 eV, or 8% of the shifts' mean size"}, "clean_face's_top_atoms'_binding_energies_in_r²SCAN_eV": ["O bonded to H and Si, 0.3 Å deep: 538.52", "O bonded to 2 Si, 1.3 Å deep: 538.13", "O bonded to 2 Si, 1.9 Å deep: 538.04", "O bonded to 2 Si, 2.9 Å deep: 537.98"], "structure": {"about": "In Å, with z along the outward normal. The atoms with lines are numbered, and the rest of the species and the slab's nearest atoms follow.", "cell_ang": [[12.857, 0.0, 0.0], [-2.052, 12.692, 0.0], [0.0, 0.0, 21.0]], "atoms": ["V1 0.00 0.00 0.00", "Cl2 -1.72 -0.55 1.18", "N3 1.09 -1.42 0.15", "O4 -0.56 0.22 -1.65", "Cl 0.95 1.82 0.84", "H 1.86 -1.62 -0.49", "H 0.97 -2.15 0.84", "Si -0.68 -0.44 -3.13", "O 3.22 -2.97 -1.57", "H -0.24 3.31 -0.71", "H 2.92 1.02 -0.47", "O 3.02 0.49 -1.27", "O -0.11 0.65 -4.18", "O 0.18 -1.80 -3.20", "H 4.12 -2.79 -1.26", "O -2.20 -0.85 -3.47", "Si 0.68 2.07 -4.16", "O 1.85 2.09 -3.05", "O -0.91 3.79 -1.22", "Si 3.08 -3.58 -3.07", "O -3.52 1.36 -3.19"]}, "run_times": ["the ground state of a slab in VASP, in PBEsol and then r²SCAN and then HSE06, with its answer to a field (117 atoms): 2,566 s on 16 vCPUs (AMD EPYC).", "a core hole of a slab in VASP, in PBEsol and then r²SCAN and then HSE06, 4 runs (117 atoms): 1,517 to 3,212 s each on 16 vCPUs (AMD EPYC, Intel Xeon).", "a core hole of a slab in VASP, in r²SCAN and then HSE06 (117 atoms): 3,141 s on 16 vCPUs (Intel Xeon)."]}